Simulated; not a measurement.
{"property": "XPS core-level shifts at a defect", "host": "monoclinic HfO₂", "formula": "HfO2", "space_group": "P2_1/c", "defect": "Mg on a site of Hf", "symbol": "Mg_Hf(0)", "charge": 0, "series": ["Core-level shifts of Mg in monoclinic HfO₂", "Core-level shifts of the host's atoms around a guest on a site of Hf in monoclinic HfO₂"], "method": "Every value is calculated by DFT, and not measured, in the plane-wave PAW program VASP 6.6.1. The cell has 144 sites, on a lattice from r²SCAN in our DFT code, with one mean-value k-point, a cutoff of 410 eV and the PAW files Hf_sv_GW, Mg_GW and O. The start is the lowest state of this charge in an earlier search of many sites, shapes and spins, in r²SCAN and HSE06. Its relaxation is in the meta-GGA r²SCAN, as a closed shell. That state's bonds, charges and core levels are used to choose at most three atoms, within 5.5 Å of the defect. On that structure, r²SCAN, the screened hybrid HSE06 and the GGA PBEsol give each one's binding energy as the difference of two total energies (ΔSCF), without and with a whole core hole. Its electron leaves the cell, the valence electrons relax, and the atoms and the other core electrons are held. The hole has no spin, and there is no spin–orbit coupling. Such an energy holds a constant of the PAW file, so only its shift is given, from a reference in the same supercell. Our own code aligns each cell with the perfect one by its far atoms' core levels, and takes out the potential of a charged defect's images, as Kumagai and Oba's point charges (Phys. Rev. B 89, 195205) in the crystal's calculated static permittivity. Bader charges are from critic2, with the smooth valence density summed in the whole density's basins, so they can differ from all-electron ones. The warm-ups start from neutral atoms' density, which in a charged cell draws a harmless warning from VASP's mixer (BRMIX).", "definitions": "A positive shift is to a higher binding energy. It's that between two peaks of one sample, with one Fermi level, in the limit of few defects. A defect that moves the Fermi level also moves all the peaks together, which isn't counted. A charged defect's own potential is counted, with no screening by free carriers or by a nearby defect of the other sign. The initial-state part is from the Kohn–Sham core level in the ground state, and the screening part is the rest, which is negative where the electrons screen the hole better than at the reference. The final state is the one that an SCF with a closed shell reached, and there are no satellites, widths or intensities. Few atoms lie beside a dilute defect, so a shift doesn't show that its peak could be seen. A small v is a vacancy.", "lab_check": "This method missed its lab check, whose mark was a mean miss of 25%. On 36 shifts of a host's atom with one or two known bonds changed, r²SCAN's mean miss was 0.63 eV, or 56% of the measured shifts' mean size (59% in HSE06 and 52% in PBEsol). Of the 34 that were measured at 0.3 eV or more, it gave 33 the right sign and 1 almost no shift, but it gave the smaller shift of Si–H in silicon the wrong sign. All are lines of O, C, Si, Ge or As, so no metal's line was checked, and none was measured at a lone defect in a bulk crystal. They are of the same bond at a surface, at an interface or in a film, where its strain, screening and charge differ. Our shift was too large in 13 of the 14 where our defect was charged (mostly O–H), and too small in 15 of the 22 where it was neutral. On 6 shifts between two forms of a guest, mostly in heavily doped or implanted samples, r²SCAN's mean miss was 2.55 eV (89%), with every sign right. Most of that miss is from two shifts in SiO₂ between forms of opposite charge, which it made about 2.5 times too large.", "known_error": "In our tests in r²SCAN, a cell about twice as large moved 35 shifts at 16 charged defects by a mean 0.02 eV (1.5% of their mean size) and at most 0.08, and 12 shifts at 6 neutral ones by a mean 0.04 eV (6%) and at most 0.15, at a deep defect in silicon. A cutoff of 600 eV with harder PAW files for the light elements moved 20 shifts by a mean 0.01 eV (0.7%). Like atoms' core levels in the perfect cells differ by up to 0.04 eV, and mostly by under 0.01, so a shift of under 0.1 eV means little. Searching 61 defects again, with three times the random moves, found a lower state at 7 of their 183 stable charges (4%).", "notes": ["In our test on one pair of gas molecules, the frozen core of this PAW file for Mg made the Mg 2p shift 13% larger than all-electron ΔSCF's in PySCF.", "In our tests on a few gas molecules, this PAW file for Hf, with its frozen core, made Hf 4f shifts from the HfO₂ molecule's line about 0.3 eV (19%) larger than all-electron ΔSCF's in PySCF."], "lines": [{"line": "Mg 2p", "atom": "Mg1", "which": "the defect's own Mg", "neighbours_in_r²SCAN": "7 O at 2.03 to 2.33 Å", "Bader_charge_in_r²SCAN_e": 1.71, "against": "the line of Mg_Hf(-2) in the same crystal", "shift_eV": {"r²SCAN": 0.59, "HSE06": 0.63, "PBEsol": 0.56}, "agreement_between_methods": "The three methods agree on the sign. They span 0.07 eV, or 12% of their mean size.", "parts_in_r²SCAN_eV": {"initial_state": 0.59, "screening": 0.0}, "alignment_and_images_included_in_r²SCAN_eV": 0.37, "reference_sites_in_r²SCAN": [{"neighbours": "7 O at 2.01 to 2.49 Å", "Bader_charge_e": 1.71}]}, {"line": "O 1s", "atom": "O4", "which": "the O whose bonds the defect changes most, or one of several such, which is on or near a site of its own, 2.1 Å from the nearest part of the defect", "neighbours_in_r²SCAN": "1 O at 1.50 Å, 1 Mg at 2.06 Å and 1 Hf at 2.19 Å", "Bader_charge_in_r²SCAN_e": -0.74, "against": "the line of O on the same kind of site in the perfect crystal", "note": "With the hole the lowest empty level lies only 0.17 eV in PBEsol above the highest filled one, at this k-point, and the far atoms feel only part of the charge that they do of a hole in the perfect crystal (68% in PBEsol). So some charge may have fallen towards that hole, or another final state may lie close by, and this shift is less sure.", "shift_eV": {"r²SCAN": 2.12, "HSE06": 2.27, "PBEsol": 1.95}, "shift_from_the_mean_line_of_all_its_sites_eV": {"r²SCAN": 1.87, "HSE06": 2.01, "PBEsol": 1.71}, "agreement_between_methods": "The three methods agree on the sign. They span 0.32 eV, or 15% of their mean size.", "parts_in_r²SCAN_eV": {"initial_state": 1.99, "screening": 0.13}, "alignment_and_images_included_in_r²SCAN_eV": -0.1, "reference_sites_in_r²SCAN": [{"share": 0.5, "neighbours": "4 Hf at 2.14 to 2.25 Å", "Bader_charge_e": -1.35, "shift_from_the_mean_eV": 0.24}, {"is_this_atom's": true, "share": 0.5, "neighbours": "3 Hf at 2.04 to 2.14 Å", "Bader_charge_e": -1.29, "shift_from_the_mean_eV": -0.24}]}, {"line": "Hf 4f", "atom": "Hf17", "which": "the Hf whose bonds the defect changes most, or one of several such, which is on or near a site of its own, 3.7 Å from the nearest part of the defect", "neighbours_in_r²SCAN": "6 O at 2.04 to 2.20 Å", "Bader_charge_in_r²SCAN_e": 2.61, "against": "the line of Hf in the perfect crystal", "shift_eV": {"r²SCAN": 0.09, "HSE06": 0.11, "PBEsol": 0.1}, "agreement_between_methods": "The three methods don't settle the sign, as at least one is within 0.1 eV of zero. They span 0.02 eV.", "parts_in_r²SCAN_eV": {"initial_state": 0.08, "screening": 0.01}, "alignment_and_images_included_in_r²SCAN_eV": -0.1, "reference_sites_in_r²SCAN": [{"neighbours": "7 O at 2.04 to 2.25 Å", "Bader_charge_e": 2.65}]}], "structure_in_r²SCAN": {"shape": "One Mg lies on a 7-fold site of Hf, with 7 O at 2.03 to 2.33 Å. Of the host's other atoms, these have drawn together: O–O from 2.79 to 1.50 Å. Of the host's other atoms, these have drawn apart: Hf–O from 2.14 to 3.01 Å.", "largest_force_eV_per_Å": 0.02, "triplet_above_the_closed_shell_at_this_structure_and_k_point_eV": 3.09, "nearest_and_most_shifted_atoms": {"columns": "atom, x, y and z (Å from the defect's middle), Bader charge (e), and initial-state shift (eV; Hf 4f, Mg 2p and O 1s) from its own site in the perfect crystal, or for one of the defect's own atoms from its reference", "rows": ["Mg1 0.000 0.000 0.000 +1.71 +0.59", "O2 -0.632 -1.291 -1.437 -1.38 -0.47", "O3 1.790 -0.923 0.349 -1.32 -0.49", "O4 1.179 1.687 0.106 -0.74 +1.99", "O5 -1.057 -1.352 1.232 -1.37 -0.32", "O6 1.101 1.261 1.540 -0.77 +2.36", "O7 -1.499 1.351 1.061 -1.37 -0.41", "O8 -0.985 1.315 -1.656 -1.36 -0.18", "Hf9 -2.151 -2.349 -0.418 +2.65 -0.15", "Hf10 2.585 -0.250 2.121 +2.63 +0.08", "Hf11 -2.574 -0.191 2.174 +2.65 -0.10", "Hf12 -1.704 -0.208 -3.005 +2.65 -0.03", "O13 -3.360 -0.879 0.316 -1.29 -0.09", "Hf14 -2.094 2.763 -0.406 +2.66 +0.05", "Hf15 -0.419 2.431 2.590 +2.65 +0.17", "O16 1.281 -1.579 2.943 -1.30 +0.06", "Hf17 0.398 2.431 -2.702 +2.61 +0.08", "Hf18 2.934 -2.353 -0.426 +2.63 -0.21", "O19 2.144 3.365 -2.176 -1.31 +0.21"]}, "references": {"Mg_Hf(-2)": "One Mg lies on a 7-fold site of Hf, with 7 O at 2.01 to 2.49 Å."}, "primitive_cell_Å": ["5.1136 0.0000 -0.0068", "0.0000 5.1816 0.0000", "-0.8647 0.0000 5.2237"], "supercell_matrix": [[-1, 2, -1], [1, 2, 1], [2, -1, -1]], "nearest_image_Å": 12.4}, "run_times": ["r²SCAN relaxation in VASP, with core levels and a triplet's single point, 2 runs (144 atoms): 708 to 747 s each on 16 vCPUs (AMD EPYC).", "r²SCAN relaxation of the perfect cell in VASP, with core levels and Bader charges (144 atoms): 341 s on 16 vCPUs (AMD EPYC).", "r²SCAN single point in VASP, and its Bader charges in critic2, 3 runs (144 atoms): 244 to 359 s each on 16 vCPUs (AMD EPYC).", "r²SCAN single points without a core hole and with each, in VASP, from a semilocal warm-up, 4 runs (144 atoms): 500 to 1,380 s each on 16 vCPUs (AMD EPYC).", "HSE06 single point without a core hole, in VASP, from a semilocal warm-up, 3 runs (144 atoms): 1,096 to 2,160 s each on 16 vCPUs (AMD EPYC, Intel Xeon).", "HSE06 single point with a core hole, in VASP, from a semilocal warm-up, 7 runs (144 atoms): 1,254 to 2,288 s each on 16 vCPUs (AMD EPYC, Intel Xeon).", "PBEsol single points without a core hole and with each, in VASP, from a semilocal warm-up, 4 runs (144 atoms): 219 to 1,024 s each on 16 vCPUs (AMD EPYC).", "PBEsol single point without a core hole, in VASP, from a semilocal warm-up (144 atoms): 222 s on 16 vCPUs (AMD EPYC)."]}